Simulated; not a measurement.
{"layers_of": "CH2CHCH2", "formula": "C3H5", "series": "Only the coverage changes.", "face": "Mo(110)", "about": "Part of a network of reactions for the thermal atomic layer deposition of Mo on itself. The slab was cut from the crystal at rev-vdW-DF2's lattice (a = 3.149 Å), and is 6.7 Å thick, with its lowest 50% of atoms held. In rev-vdW-DF2's tests of this slab with Cl, CO and an adatom, a finer k-mesh than the energies' moved an energy of adsorption by up to 0.03 eV (1.5%), a wider cell (where the site was the same) by 0.02 eV (0.8%), and more held layers by 0.02 eV (0.9%), where the percentages are of those energies' mean size. ", "method": "Plane-wave PAW DFT in our DFT code. rev-vdW-DF2 made the structures and vibrations, from starts that learned potentials proposed, and r²SCAN+rVV10, optB88-vdW and RPBE are single points on those structures. optB88-vdW is close kin to rev-vdW-DF2, so their agreement shows little. RPBE has no dispersion, so it binds large fragments too weakly, to the slab and to each other. A star marks what is adsorbed. Energies are electronic, with no zero-point energy unless they say so. PET-MAD ran with D3 dispersion. The slab is Mo64, with its lowest 32 atoms held, in a cell of 1.12 nm² by 25 Å, with a dipole correction. Its k-mesh is 2×2 shifted for structures and 3×3 for energies, which are extrapolated from a Gaussian smearing of 0.2 eV. Each energy had a search for lower electronic states. rev-vdW-DF2's also tested for a magnet, and the other methods have spin only where it found one. Each layer is the lowest that was found with every copy whole and touching the slab, and with no atom of the slab over about 1.8 Å from its site. It has to repeat with the cell, so an order that doesn't fit is missed. Copies may not come within bonding distance, of about 1.25 single bonds, except by metal, Si or B atoms, or as bare P. Nothing here tests a layer against breaking up, or against a compound of the film.", "known_errors": ["Against 9 binding energies of H, O and small molecules on Ru, Rh and Ir, derived from measurements, the mean absolute error was 0.33 eV (29% of the mean size) in rev-vdW-DF2, 0.49 (43%) in r²SCAN+rVV10, 0.33 (29%) in optB88-vdW and 0.29 (25%) in RPBE. In rev-vdW-DF2, all of them were too strong. RPBE's error is mostly that of NH₃ and two alkanes, which it binds too weakly or not at all. In rev-vdW-DF2, 7 differences between them of over 0.2 eV (0.61 on average) were 25% off, and 100% had the right sign. So rev-vdW-DF2 missed our pass mark (0.2 eV and 25%, with differences under 50% off and 85% right in sign). Trends between faces are barely tested. No measured case had a halogen, a precursor or a large ligand, or was on Mo or a compound.", "Against the 7 densest layers seen in vacuum on Ru and Rh, the mean absolute error was 0.10 of a layer (17% of the mean size) in rev-vdW-DF2, 0.14 (23%) in r²SCAN+rVV10, 0.10 (17%) in optB88-vdW and 0.08 (14%) in RPBE. Ours end where one more molecule binds by under 30 kT, partly at assumed temperatures, and Cl's and Br's were 56% and 31% too dense in rev-vdW-DF2, though slow sticking may limit the measured ones. Against 2 measured falls of binding with coverage on Ru, the mean absolute error was 0.18 eV (41% of the mean size) in rev-vdW-DF2, 0.15 (34%) in r²SCAN+rVV10, 0.18 (40%) in optB88-vdW and 0.07 (16%) in RPBE. So rev-vdW-DF2 met our pass mark (20% in the layers, and 0.2 eV and 50% in the falls). No measured case was of a large ligand, or on Mo or a compound.", "For 42 random fragments and faces, a search twice as long from another seed differed by 0.010 eV a copy on average over 216 counts (4% of their mean change with coverage), and 0.24 at worst, where no atom of the slab had moved by over 0.8 Å. Where one had, it was 0.037 eV a copy on average over 69 counts (11% of their mean change with coverage), and 0.23 at worst.", "In 54 random cases with no spin in the narrower cells, VASP's r²SCAN+rVV10 gave the changes in a copy's mean energy with coverage within 0.011 eV of this program's on average (2.4% of their mean size), and 0.05 eV at worst."], "search": "At each count the learned potential PET-MAD began 64 to 96 relaxations, of ordered and random arrangements and of changes to the lowest. Another learned potential also ranked the lowest, with short anneals. DFT relaxed up to 4 of each count, and a lower one may exist.", "reaction": "3 CH4(g) → CH2CHCH2* + 3.5 H2(g)", "how_to_read": "A further copy's energy is the mean for those added since the row before. Structures have z from the clean slab's highest atom, and leave out H. Distances between copies leave out H.", "clean_face_in_rev-vdW-DF2": {"sides_Å": [[10.91, 0.0], [-3.64, 10.28]], "repeats_of_its_smallest_cell": 16, "work_function_eV": 4.84, "highest_atoms_Å": "Mo 0.00 0.00 -2.14; Mo -0.91 2.57 -2.14; Mo -1.82 5.14 -2.14; Mo -2.73 7.71 -2.14; Mo 2.73 0.00 -2.14; Mo 1.82 2.57 -2.14; Mo 0.91 5.14 -2.14; Mo 0.00 7.71 -2.14; Mo 5.45 0.00 -2.14; Mo 4.54 2.57 -2.14; Mo 3.64 5.14 -2.14; Mo 2.73 7.71 -2.14; Mo 8.18 0.00 -2.14; Mo 7.27 2.57 -2.14; Mo 6.36 5.14 -2.14; Mo 5.45 7.71 -2.14; Mo 0.91 1.28 0.00; Mo 0.00 3.86 0.00; Mo -0.91 6.43 0.00; Mo -1.82 9.00 0.00; Mo 3.64 1.29 0.00; Mo 2.73 3.86 0.00; Mo 1.82 6.43 0.00; Mo 0.91 9.00 0.00; Mo 6.36 1.29 0.00; Mo 5.45 3.86 0.00; Mo 4.54 6.43 0.00; Mo 3.64 9.00 0.00; Mo 9.09 1.29 0.00; Mo 8.18 3.86 0.00; Mo 7.27 6.43 0.00; Mo 6.36 9.00 0.00"}, "layers": [{"copies": 1, "per_nm²": 0.9, "each_further_copy_eV": {"rev-vdW-DF2": 1.11, "r²SCAN+rVV10": 1.22, "optB88-vdW": 1.24, "RPBE": 2.42, "range": "1.31 eV, 87% of their mean size (0.13 eV without RPBE)", "signs": "agree"}, "in_rev-vdW-DF2": {"copies_by_their_bonds": {"C to 1 Mo; C to 2 Mo; C to 3 Mo; H to 1 Mo (×2)": 1}, "bonds_to_the_slab_Å": {"C–Mo": "2.17 to 2.46", "H–Mo": "2.08 to 2.11"}, "mean_bader_charge_e": -0.91, "work_function_eV": 4.34, "largest_move_of_a_slab_atom_Å": 0.12, "structure_Å": "C 5.80 5.55 1.76; C 7.05 6.14 2.23; C 8.28 5.44 1.89"}}, {"copies": 2, "per_nm²": 1.8, "each_further_copy_eV": {"rev-vdW-DF2": 1.11, "r²SCAN+rVV10": 1.22, "optB88-vdW": 1.25, "RPBE": 2.49, "range": "1.38 eV, 91% of their mean size (0.14 eV without RPBE)", "signs": "agree"}, "mean_of_all_copies_eV": {"rev-vdW-DF2": 1.11, "r²SCAN+rVV10": 1.22, "optB88-vdW": 1.24, "RPBE": 2.46}, "in_rev-vdW-DF2": {"copies_by_their_bonds": {"C to 1 Mo; C to 2 Mo; C to 3 Mo; H to 1 Mo (×2)": 2}, "bonds_to_the_slab_Å": {"C–Mo": "2.16 to 2.46", "H–Mo": "2.09 to 2.12"}, "to_the_nearest_other_copy_Å": "3.84", "mean_bader_charge_e": -0.95, "work_function_eV": 3.99, "largest_move_of_a_slab_atom_Å": 0.11, "structure_Å": "C 5.80 5.56 1.76; C 7.06 6.15 2.22; C 8.29 5.44 1.88; C -0.35 9.87 1.76; C -1.61 9.27 2.22; C -2.84 9.98 1.88"}}, {"copies": 3, "per_nm²": 2.7, "each_further_copy_eV": {"rev-vdW-DF2": 1.19, "r²SCAN+rVV10": 1.29, "optB88-vdW": 1.32, "RPBE": 2.53, "range": "1.34 eV, 85% of their mean size (0.13 eV without RPBE)", "signs": "agree"}, "mean_of_all_copies_eV": {"rev-vdW-DF2": 1.14, "r²SCAN+rVV10": 1.24, "optB88-vdW": 1.27, "RPBE": 2.48}, "in_rev-vdW-DF2": {"copies_by_their_bonds": {"C to 1 Mo; C to 2 Mo; C to 3 Mo; H to 1 Mo (×2)": 2, "C to 1 Mo; C to 3 Mo (×2); H to 1 Mo (×2)": 1}, "bonds_to_the_slab_Å": {"C–Mo": "2.16 to 2.70", "H–Mo": "2.08 to 2.12"}, "to_the_nearest_other_copy_Å": "3.80 to 4.26", "mean_bader_charge_e": -0.97, "work_function_eV": 3.64, "largest_move_of_a_slab_atom_Å": 0.14, "structure_Å": "C 3.08 5.56 1.78; C 4.35 6.14 2.23; C 5.56 5.42 1.88; C 8.74 -0.44 1.79; C 8.88 0.94 2.27; C 7.81 1.87 1.93; C -1.46 10.73 1.78; C -1.59 9.35 2.27; C -0.52 8.43 1.93"}}, {"copies": 4, "per_nm²": 3.6, "each_further_copy_eV": {"rev-vdW-DF2": 1.77, "r²SCAN+rVV10": 1.97, "optB88-vdW": 1.77, "RPBE": 3.11, "range": "1.34 eV, 62% of their mean size (0.20 eV without RPBE)", "signs": "agree"}, "mean_of_all_copies_eV": {"rev-vdW-DF2": 1.3, "r²SCAN+rVV10": 1.43, "optB88-vdW": 1.39, "RPBE": 2.64}, "in_rev-vdW-DF2": {"copies_by_their_bonds": {"C to 1 Mo; C to 2 Mo; C to 3 Mo; H to 1 Mo": 4}, "bonds_to_the_slab_Å": {"C–Mo": "2.18 to 2.61", "H–Mo": "2.07"}, "to_the_nearest_other_copy_Å": "3.80", "mean_bader_charge_e": -0.94, "work_function_eV": 3.48, "largest_move_of_a_slab_atom_Å": 0.18, "structure_Å": "C -1.13 7.83 2.03; C -1.26 6.40 2.31; C -2.46 5.70 1.83; C 6.15 2.68 2.03; C 6.01 1.26 2.31; C 4.81 0.56 1.83; C 4.33 7.82 2.03; C 4.19 6.40 2.31; C 2.99 5.70 1.82; C 0.69 2.68 2.03; C 0.55 1.26 2.31; C -0.64 0.56 1.82"}}, {"copies": 5, "per_nm²": 4.5, "each_further_copy_eV": {"rev-vdW-DF2": 3.21, "r²SCAN+rVV10": 3.45, "optB88-vdW": 3.16, "RPBE": 4.94, "range": "1.78 eV, 48% of their mean size (0.29 eV without RPBE)", "signs": "agree"}, "mean_of_all_copies_eV": {"rev-vdW-DF2": 1.68, "r²SCAN+rVV10": 1.83, "optB88-vdW": 1.75, "RPBE": 3.1}, "in_rev-vdW-DF2": {"copies_by_their_bonds": {"C to 1 Mo; C to 2 Mo; C to 3 Mo; H to 1 Mo (×2)": 2, "C to 2 Mo (×3); H to 1 Mo (×2)": 1, "C to 1 Mo; C to 2 Mo (×2)": 1, "C to 1 Mo (×2); C to 2 Mo": 1}, "bonds_to_the_slab_Å": {"C–Mo": "2.16 to 2.64", "H–Mo": "2.06 to 2.17"}, "to_the_nearest_other_copy_Å": "3.02 to 3.56", "mean_bader_charge_e": -0.84, "work_function_eV": 3.63, "largest_move_of_a_slab_atom_Å": 0.2, "structure_Å": "C 1.40 7.77 1.96; C 0.16 7.04 2.18; C -1.11 7.74 2.00; C 4.89 8.96 1.97; C 5.92 9.99 2.04; C 7.29 9.51 2.24; C 6.34 1.80 2.40; C 5.14 1.01 2.37; C 3.79 1.51 2.44; C 0.36 2.46 1.99; C 0.52 3.87 2.28; C 1.78 4.51 1.87; C 5.60 5.49 1.74; C 6.88 5.93 2.29; C 8.04 5.11 2.01"}}, {"copies": 6, "per_nm²": 5.3, "each_further_copy_eV": {"rev-vdW-DF2": 4.4, "r²SCAN+rVV10": 4.49, "optB88-vdW": 4.51, "RPBE": 6.44, "range": "2.04 eV, 41% of their mean size (0.11 eV without RPBE)", "signs": "agree"}, "mean_of_all_copies_eV": {"rev-vdW-DF2": 2.13, "r²SCAN+rVV10": 2.27, "optB88-vdW": 2.21, "RPBE": 3.66}, "in_rev-vdW-DF2": {"copies_by_their_bonds": {"C to 1 Mo (×2); C to 2 Mo": 2, "C to 2 Mo (×3); H to 1 Mo": 2, "C to 1 Mo; C to 2 Mo (×2)": 2}, "bonds_to_the_slab_Å": {"C–Mo": "2.16 to 2.58", "H–Mo": "2.00"}, "to_the_nearest_other_copy_Å": "2.82 to 3.10", "mean_bader_charge_e": -0.84, "work_function_eV": 3.69, "largest_move_of_a_slab_atom_Å": 0.25, "structure_Å": "C 8.38 2.25 2.27; C 9.26 1.11 2.35; C 10.65 1.43 2.09; C 4.99 4.91 1.89; C 6.09 5.82 2.08; C 7.45 5.29 1.94; C 2.93 2.25 2.27; C 3.80 1.11 2.35; C 5.19 1.43 2.09; C -3.42 8.66 1.98; C -2.07 9.09 2.30; C -1.11 8.02 2.21; C 4.34 8.02 2.21; C 3.38 9.09 2.30; C 2.04 8.66 1.98; C -0.47 4.91 1.89; C 0.64 5.82 2.08; C 2.00 5.29 1.94"}}, {"copies": 7, "per_nm²": 6.2, "each_further_copy_eV": {"rev-vdW-DF2": 4.61, "r²SCAN+rVV10": 5.18, "optB88-vdW": 4.26, "RPBE": 5.03, "range": "0.92 eV, 19% of their mean size (0.92 eV without RPBE)", "signs": "agree"}, "mean_of_all_copies_eV": {"rev-vdW-DF2": 2.49, "r²SCAN+rVV10": 2.69, "optB88-vdW": 2.5, "RPBE": 3.85}, "in_rev-vdW-DF2": {"copies_by_their_bonds": {"C to 2 Mo; H to 1 Mo": 2, "C to 1 Mo (×2); C to 3 Mo; H to 1 Mo": 1, "C to 1 Mo; C to 2 Mo; C to 3 Mo; H to 1 Mo": 1, "C to 1 Mo": 1, "C to 1 Mo; C to 2 Mo (×2)": 1, "C to 1 Mo; C to 2 Mo (×2); H to 1 Mo (×2)": 1}, "bonds_to_the_slab_Å": {"C–Mo": "2.16 to 2.68", "H–Mo": "2.02 to 2.16"}, "to_the_nearest_other_copy_Å": "2.94 to 3.22", "mean_bader_charge_e": -0.65, "work_function_eV": 3.88, "largest_move_of_a_slab_atom_Å": 0.24, "structure_Å": "C 9.41 0.76 4.42; C 8.99 0.21 3.27; C 9.85 0.12 2.05; C 7.16 3.64 2.28; C 8.53 4.04 2.30; C 9.49 3.10 1.79; C 3.84 4.07 2.14; C 2.50 3.54 2.25; C 2.28 2.20 1.71; C -0.20 8.49 4.55; C -1.15 8.31 3.61; C -1.41 9.22 2.48; C 7.10 7.06 2.29; C 5.74 6.59 2.16; C 4.55 7.43 2.07; C 5.22 0.89 2.21; C 4.95 1.52 3.53; C 5.81 1.84 4.51; C 1.68 7.98 1.85; C 1.50 6.59 2.24; C 0.26 5.96 1.85"}}, {"copies": 8, "per_nm²": 7.1, "each_further_copy_eV": {"rev-vdW-DF2": 5.65, "r²SCAN+rVV10": 6.0, "optB88-vdW": 5.54, "RPBE": 7.1, "range": "1.56 eV, 26% of their mean size (0.46 eV without RPBE)", "signs": "agree"}, "mean_of_all_copies_eV": {"rev-vdW-DF2": 2.88, "r²SCAN+rVV10": 3.1, "optB88-vdW": 2.88, "RPBE": 4.26}, "in_rev-vdW-DF2": {"copies_by_their_bonds": {"C to 3 Mo; H to 1 Mo": 3, "C to 1 Mo; C to 2 Mo; C to 3 Mo; H to 1 Mo (×2)": 1, "C to 3 Mo; H to 1 Mo (×2)": 1, "C to 1 Mo (×2); C to 2 Mo": 1, "C to 1 Mo": 1, "C to 1 Mo; C to 2 Mo; C to 3 Mo; H to 1 Mo": 1}, "bonds_to_the_slab_Å": {"C–Mo": "2.19 to 2.69", "H–Mo": "1.90 to 2.07"}, "to_the_nearest_other_copy_Å": "2.81 to 3.28", "mean_bader_charge_e": -0.59, "work_function_eV": 3.69, "largest_move_of_a_slab_atom_Å": 0.28, "structure_Å": "C 8.60 -0.55 1.80; C 8.57 0.81 2.32; C 7.43 1.58 1.95; C 7.14 4.84 1.80; C 7.53 5.38 3.13; C 6.81 5.48 4.26; C 1.57 1.64 4.10; C 1.19 1.04 2.96; C 2.06 0.55 1.86; C 5.16 2.38 4.24; C 4.54 3.19 3.37; C 4.31 2.91 1.93; C -2.55 8.25 4.39; C -3.32 8.62 3.36; C -3.29 8.15 1.95; C 1.50 4.26 2.19; C 0.10 4.55 2.51; C -0.82 3.52 2.58; C 4.23 6.51 2.42; C 3.79 7.22 3.62; C 2.95 6.75 4.57; C 1.42 9.10 2.34; C 0.96 7.79 1.95; C -0.52 7.73 1.82"}}], "denser_layers": "The search stopped once further copies bound over 3.5 eV more weakly than a lone one on PET-MAD. Beyond 6 in the cell further copies bind over 3.5 eV more weakly than a lone one in rev-vdW-DF2, so those rows are forced packings. A real layer may saturate well before that.", "whether_the_methods_agree_on_further_copies": {"margin_eV": 0.05, "on_each_member's_sign": {"agree": 8, "disagree": 0}, "on_each_pair's_order": {"agree": 25, "disagree": 1, "too_close_to_tell": 2}}, "run_times": ["a search for a fragment's layers with the learned potential PET-MAD (128 atoms): 2,305 s on 16 vCPUs (AMD EPYC).", "anneals by molecular dynamics, and relaxations with a learned potential, and not DFT, 8 runs (72 to 128 atoms): 61 to 120 s each on one shared H100.", "relaxations with a learned potential, and not DFT, 8 runs (72 to 128 atoms): 1 to 4 s each on one shared H100.", "rev-vdW-DF2 relaxation of a slab in our DFT code, 34 runs (64 to 128 atoms): 29 to 185 s each on 16 vCPUs (AMD EPYC).", "rev-vdW-DF2 single point on a slab in our DFT code, with a search for lower electronic states, 10 runs (64 to 128 atoms): 20 to 384 s each on 16 vCPUs (AMD EPYC).", "r²SCAN+rVV10 single point on a slab in our DFT code, with a search for lower electronic states, 9 runs (64 to 128 atoms): 130 to 230 s each on 16 vCPUs (AMD EPYC).", "optB88-vdW single point on a slab in our DFT code, with a search for lower electronic states, 9 runs (64 to 128 atoms): 41 to 73 s each on 16 vCPUs (AMD EPYC).", "RPBE single point on a slab in our DFT code, with a search for lower electronic states, 9 runs (64 to 128 atoms): 36 to 52 s each on 16 vCPUs (AMD EPYC)."]}